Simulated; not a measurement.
{"formula": "C14H10O8", "space_group": "C2/c", "property": "effective masses", "method": {"name": "r²SCAN+rVV10 without spin–orbit coupling or phonons, as the bare bands' conductivity masses, averaged over each edge's carriers at 300 K", "program": "The DFT code and BoltzTraP2 26.3.1", "known_error": "We have no test on crystals of molecules or on bands as narrow as its electrons', whose masses depend strongly on the functional, and whose real carriers often hop as small polarons."}, "notes": ["A carrier's mass is the harmonic mean over directions.", "The distance to the next band is the least at one k-point, among the states within 0.1 eV of the edge.", "Values are capped at 50 mₑ. A heavier mass is only rough, and the interpolation's noise can make it far too light.", "Coordinates of k are in the reciprocal axes of the conventional cell."], "caution": "The crystal's structure or ground state is in some doubt; see the notes after the results.", "structure": {"cell": {"a": 12.074, "b": 7.935, "c": 13.63, "beta": 108.42}, "sites": [["C", "8f", 0.0095, 0.2412, 0.3059], ["C", "8f", 0.0472, 0.2134, 0.5311], ["C", "8f", 0.0591, 0.1978, 0.643], ["C", "8f", 0.0491, 0.3054, 0.0365], ["C", "8f", 0.0669, 0.3123, 0.151], ["C", "8f", 0.1081, 0.1528, 0.3738], ["C", "8f", 0.1224, 0.1409, 0.4874], ["H", "8f", 0.0266, 0.2064, 0.8465], ["H", "8f", 0.1009, 0.0792, 0.6744], ["H", "8f", 0.113, 0.2988, 0.6886], ["H", "8f", 0.2036, 0.4395, 0.1632], ["H", "8f", 0.2565, 0.0045, 0.5003], ["O", "8f", 0.1211, 0.381, 0.0055], ["O", "8f", 0.1602, 0.3925, 0.2071], ["O", "8f", 0.1811, 0.0795, 0.3432], ["O", "8f", 0.2125, 0.0524, 0.5435]], "relaxed_in": "r²SCAN+rVV10", "starting_structure": "a measured one from the Crystallography Open Database"}, "values": {"electron_mass_mₑ": 5.9, "electron_masses_by_direction_mₑ": {"at 3° from a": 2.8, "along b": 9.8, "at 3° from the normal to the ab plane": 18}, "electron_density_of_states_mass_mₑ": 11, "effective_density_of_conduction_states_at_300_K_per_cm3": 9.1e+20, "conduction_bottom_at": "near k = (0.59, 0.21, −0.3)", "distance_to_the_next_conduction_band_eV": 0.0, "hole_mass_mₑ": 2.8, "hole_masses_by_direction_mₑ": {"along c": 1.5, "along b": 2.5, "normal to the bc plane": "over 50"}, "hole_density_of_states_mass_mₑ": 5.6, "effective_density_of_valence_states_at_300_K_per_cm3": 3.4e+20, "valence_top_at": "zone-boundary point k = (0.5, 0.5, 0)", "distance_to_the_next_valence_band_eV": 0.08}, "ground_state": {"method": "r²SCAN+rVV10", "program": "dft", "energy_above_hull_meV_per_atom": 248, "magnetic_order": "none"}, "notes_on_the_results": {"notes": ["Holes, whose edge lies at the zone-boundary point k = (0.5, 0.5, 0): 1.50 mₑ along c, 2.51 along b and 100 normal to the bc plane, with a harmonic mean of 2.79. Their density-of-states mass, with all bands and valleys, is 5.64 mₑ. At the edge's own wavevector, the next band lies 0.44 eV lower. Among the states within 0.1 eV of the edge, that vertical distance falls to about 0.08 eV.", "The remaining notes are on the crystal's structure and ground state.", "Its volume ends 6% smaller than in the measured structure from which it began. The calculation leaves out thermal and zero-point expansion.", "In our tests on crystals of molecules, so narrow a gap in r²SCAN+rVV10 was typically 25 to 40% narrower than HSE06's, which may itself be too narrow."]}, "run_times": {"this_property": ["r²SCAN+rVV10 single point with band energies, 7 runs (64 atoms, 18 k-points): from 12 s (bands at 2 k-points) to 1.8 min (bands at 320 k-points) on 16 vCPUs (Intel Xeon), summing to 7.0 min.", "BoltzTraP2, band interpolation and Boltzmann transport (64 atoms, 7 bands, 751 irreducible k-points): 23 s on 4 vCPUs (AMD EPYC).", "Together these used 1.9 vCPU-hours."]}}